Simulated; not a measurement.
{"formula": "Rb4Bi2O5", "space_group": "Cm", "property": "spin–orbit splittings at the band edges", "method": {"name": "r²SCAN with spin–orbit coupling", "program": "dft", "known_error": "In our tests on 11 semiconductors with no atom heavier than tellurium, r²SCAN's split-off energies were typically 5% under the measured ones (in Carrier and Wei, arXiv:cond-mat/0403409), while its gaps are usually too narrow, and its spin splittings have had only one test against measurement (Sakano et al., arXiv:1205.3005)."}, "notes": ["The bands, and so the gap, were made self-consistent with spin–orbit coupling, with no atom moved.", "The ground state's gap with the coupling is from another run, whose band edges were sought in another way.", "Coordinates of k are in the reciprocal axes of the conventional cell."], "values": {"r²SCAN_gap_without_the_coupling_eV": 3.32, "r²SCAN_gap_with_the_coupling_eV": 3.2, "valence_top_at": "near k = (0.96, 0.01, −0.04)", "conduction_bottom_at": "near k = (0.35, 0.37, −0.5)", "valence_spin_splitting_meV": 7, "valence_spin_splitting_coefficient_α_eV_Å": 0.09, "conduction_spin_splitting_meV": 120, "conduction_spin_splitting_coefficient_α_eV_Å": 0.55}, "structure": {"cell": {"a": 10.012, "b": 6.773, "c": 8.088, "beta": 99.18}, "sites": [["Rb", "2a", 0, 0, 0], ["Rb", "2a", 0.0156, 0, 0.5131], ["Rb", "2a", 0.3343, 0, 0.363], ["Rb", "2a", 0.6603, 0, 0.633], ["Bi", "2a", 0.3627, 0, 0.8413], ["Bi", "2a", 0.6688, 0, 0.1898], ["O", "2a", 0.5725, 0, 0.9387], ["O", "4b", 0.0695, 0.2718, 0.2776], ["O", "4b", 0.3755, 0.2253, 0.6806]], "relaxed_in": "r²SCAN", "starting_structure": "a calculated one from the Open Quantum Materials Database"}, "ground_state": {"method": "r²SCAN", "program": "dft", "energy_above_hull_meV_per_atom": 30, "magnetic_order": "none"}, "notes_on_the_results": {"notes": ["Without the coupling, neither edge is a threefold level that lies clear of the other bands, so no split-off energy is given.", "Spins at the valence edge: the band's two branches lie 6.8 meV apart. The edge lies 0.047 Å⁻¹ from the zone-boundary point k = (1, 0, 0), where time reversal makes them meet, and 1.9 meV higher than the band there. Near that point they part by 2αk, with a linear coefficient α of 0.09 eV Å along [0 1 0], 0.07 roughly along [2 0 3], and next to nothing at right angles to both. The spins turn the opposite way to k as k goes round the point, in Dresselhaus's pattern. Their component along any one axis makes up at most 62% of their squared length, with each direction of k weighted by its splitting squared. Rashba's pattern makes up 10% of the spins' squared length, with the same weights.", "Spins at the conduction edge: the band's two branches lie 124 meV apart. The edge lies 0.154 Å⁻¹ from the zone-boundary point k = (0.5, 0.5, −0.5), where time reversal makes them meet, and 48 meV lower than the band there. Near that point they part by 2αk, with a linear coefficient α of 0.55 eV Å roughly along [3 2 0], 0.08 roughly along [1 −1 3], and next to nothing at right angles to both. The spins keep mostly to one axis, along [2 1 −2]. Their component along it makes up 98% of their squared length, with each direction of k weighted by its splitting squared. The points that are equivalent to it, or nearly, have other axes, and over them all the share is 91%. Rashba's pattern makes up 16% of the spins' squared length, with the same weights.", "The remaining notes are on the crystal's structure and ground state.", "Another structure of this formula, one built by analogy in space group P-1, lies 21 meV per atom below the crystal.", "Without spin–orbit coupling, a wide gap in r²SCAN of an oxide of Bi is typically within about 10% of the measured edge of absorption."]}, "run_times": {"this_property": ["r²SCAN+SOC single point with band energies (11 atoms, 36 k-points, with a search for the band edges over many further k-points): 45 s on 16 vCPUs (Intel Xeon)."]}}